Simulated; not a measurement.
{"formula": "TiNb2Te6", "space_group": "C2/m", "property": "magnetic ground state among collinear orders", "method": {"name": "r²SCAN+rVV10", "program": "dft", "known_error": "On metals with no moment on V to Ni or in an f shell in our tests, it told rightly whether a magnet has a net moment or is an antiferromagnet in 4 of 7, gave moments to 7 of 18 that have no magnetic order, and made weak magnets' moments several times too large. Its competing phases and elements may have used any of our builds. Put on one zero, their energies agreed within 0.13 meV per atom in nine of ten, but about one magnetic run in fifty ended in another state."}, "notes": ["The moments are spins alone, and a site's is that within a sphere whose radius is about 0.4 of its atom's shortest bond.", "The values with spin–orbit coupling rest on a further run, with no atom moved and the spins started along c. All the others leave it out.", "The polarisation is averaged over about 0.1 eV."], "caution": "Some of these results are doubtful; see the notes after them.", "values": {"magnetic_order": "ferromagnetic", "kind_of_order_is_decided_in_this_method": false, "net_moment_μB_per_formula_unit": 1.21, "magnetisation_T": 0.058, "site_moments_μB": {"Ti": 0.07, "Nb": 0.42}, "spin_polarisation_at_fermi_level_percent": 4, "with_spin_orbit": {"sizes_of_spin_moments_μB": {"Nb": 0.48}, "net_spin_moment_μB_per_formula_unit": 1.37}, "without_it_on_the_same_k_points": {"sizes_of_spin_moments_μB": {"Nb": 0.45}, "net_spin_moment_μB_per_formula_unit": 1.28}, "list_of_orders": [{"order": "spins opposed in none of the Nb–Nb pairs at 3.47 Å and half at 6.79 Å", "energy_meV_per_magnetic_atom": -5.9}, {"order": "spins opposed in none of the Nb–Nb pairs at 3.47 Å and all at 6.79 Å (0.5 μB on only half of the Nb)", "energy_meV_per_magnetic_atom": -3.1}, {"order": "parallel spins", "energy_meV_per_magnetic_atom": 0}, {"order": "spins opposed in half of the Nb–Nb pairs at 3.47 Å and none at 6.79 Å (0.2 μB on Nb)", "energy_meV_per_magnetic_atom": 5.2}]}, "structure": {"cell": {"a": 14.992, "b": 3.722, "c": 9.413, "beta": 110.95}, "sites": [["Ti", "2a", 0, 0, 0], ["Nb", "4i", 0.3254, 0, 0.6518], ["Te", "4i", 0.0261, 0, 0.3068], ["Te", "4i", 0.3146, 0, 0.3524], ["Te", "4i", 0.3595, 0, 0.9713]], "relaxed_in": "r²SCAN+rVV10", "starting_structure": "a calculated one from the Alexandria database"}, "ground_state": {"method": "r²SCAN+rVV10", "program": "dft", "energy_above_hull_meV_per_atom": 23}, "notes_on_the_results": {"notes": ["By their coarse meshes of k-points, the list's energies can be several meV off.", "The magnetic order is undecided, since the lowest states are too close to rank with confidence. One of them has opposed spins and no net moment, and the values are for another. DFT often gives a metal weak moments that the real one lacks, so this one's may not be real.", "No state is clearly lower than this one, of those found from 14 collinear starts. The list's distances and energies, per Nb, are from rougher runs with fewer k-points, on the structure relaxed from parallel spins. With the two compared states relaxed and with the full k-points, the best other state lies 0.2 meV per Nb lower. That is so slight that parallel spins are shown by convention. The list leaves out further states, from +8.0 up."]}}